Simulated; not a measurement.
{"formula": "CuS3Br", "space_group": "Pmna", "property": "refractive index and optical absorption", "method": {"name": "r²SCAN by independent particles, moved to HSE06's gap, without excitons, local fields, phonons or spin–orbit coupling", "program": "dft", "known_error": "In our tests on 54 crystals with direct gaps over 1.2 eV, it missed the refractive index measured below the gap by 3% on average, while Abbe numbers were about a quarter too high, and absorption near the edge was often only half the measured."}, "notes": ["Local fields, which are strong in a molecule or a molecular ion, would lower the index most along its bonds, and can halve the birefringence.", "The onsets share the error of HSE06's gap. In our tests on 80 compounds of Cu or Ag, HSE06 missed the measured gap by 0.35 eV on average, and was usually too narrow.", "Coordinates of k are in the reciprocal axes of the conventional cell.", "The remaining notes are on the crystal's structure and ground state.", "r²SCAN binds monovalent Cu in halides too weakly against divalent Cu and the metal, by 0.3 to 0.5 eV for each Cu atom in our tests against measurement. So it makes the real CuCl, CuBr and CuI unstable, and halides with less Cu too stable.", "r²SCAN puts Cu's and Ag's filled d levels too high, so such a compound's gap is typically 0.6 to 1.1 eV too narrow, and can close."], "values": {"refractive_index_at_long_wavelengths": 2.42, "electronic_permittivity": 5.86, "refractive_index_at_589_nm": 2.6, "refractive_index_at_589_nm_by_polarisation": {"along a": 2.78, "along b": 2.29, "along c": 2.71}, "birefringence_at_long_wavelengths": 0.413, "birefringence_at_589_nm": 0.487, "abbe_number": null, "onset_of_direct_absorption_at_1_per_μm_eV": 2.74, "onset_above_band_gap_eV": 0.25, "onset_of_direct_absorption_at_10_per_μm_eV": 3.11, "direct_absorption_at_589_nm_per_μm": 0, "efficiency_of_an_ideal_solar_cell_0.5_μm_thick_by_direct_absorption_percent": 6.8}, "structure": {"cell": {"a": 13.243, "b": 4.669, "c": 7.333}, "sites": [["Cu", "4g", 0.25, 0.3024, 0.25], ["S", "4h", 0, 0.3435, 0.2445], ["S", "8i", 0.1222, 0.43, 0.8602], ["Br", "4e", 0.3193, 0, 0]], "relaxed_in": "r²SCAN", "starting_structure": "a guess, made by putting other elements into another crystal's structure, and relaxing or resizing it with learned potentials"}, "ground_state": {"method": "r²SCAN", "program": "dft", "energy_above_hull_meV_per_atom": 42, "magnetic_order": "none"}, "notes_on_the_results": {"notes": ["Every transition is moved up by 1.03 eV, which makes the least direct gap 2.71 eV, as in HSE06. The band gap in HSE06 is 2.48 eV, and without phonons nothing is absorbed between the two.", "The transition across r²SCAN's least direct gap, at a point near k = (0.3, 0.5, 0), is weak: its Kane energy 2|p|²/m is 0.26 eV, as a mean over polarisations (0.00 along a, 0.00 along b and 0.78 along c). The first transition at that point whose mean Kane energy is 1 eV or more lies 1.62 eV higher.", "Some polarisation reaches 1 per μm at 2.71 eV, and at 2.98 eV all of them do, a spread of 0.26 eV. By axis, it is first reached at 2.93 eV along a, 2.98 eV along b and 2.71 eV along c.", "Up to 10 eV, the mean ε₂, smoothed by 0.1 eV, has peaks of 4.6 at 3.5 eV, 7.0 at 4.5 eV and 4.9 at 6.1 eV.", "The mean index rises by 0.1920 from 656 to 486 nm, for an Abbe number of 8.4, which doesn't count, since the crystal absorbs at or near those wavelengths.", "Sunlight (AM1.5G) offers 6.4 mA/cm² above the band gap of 2.48 eV, of which a film 500 nm thick on a mirror, with no reflection at its front, absorbs 3.4 by direct transitions. With only the radiative loss of a perfect absorber with that gap, a film's efficiency would be 6.8%."]}, "run_times": {"this_property": ["HSE06 single point with band energies (20 atoms, 30 k-points, bands at 9 k-points): 16 s on 16 vCPUs (AMD EPYC).", "r²SCAN single point with independent-particle optics (20 atoms, 40 k-points, 20-point k-mesh for the optics, 173 bands, k·p interpolation between the k-points): 1.9 min on 4 vCPUs (Intel Xeon).", "r²SCAN single point with independent-particle optics (20 atoms, 40 k-points, 1 k-point for the optics, 34 empty bands): 50 s on 4 vCPUs (Intel Xeon).", "Together these used 15 vCPU-minutes."]}}